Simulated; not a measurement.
{"formula": "TiW7", "space_group": "P4/mmm", "property": "dilute substitutional solute", "of": {"solute": "Ta"}, "method": {"name": "r²SCAN supercell, relaxed in a fixed cell and corrected for its strain", "program": "dft", "known_error": "In pure non-magnetic metals, plain r²SCAN missed 22 measured heats of solution by 0.13 eV on average and up to 0.5, 32 changes of volume by 0.6 Å³ and up to 3.8, with transition metals' the worst, and 18 bindings with a vacancy by 0.07 eV and up to 0.2, and all three heats at saturation were 0.3 to 0.7 eV too high; no compound was checked."}, "notes": ["One atom of Ta took the place of one of Ti or W in a supercell of 64 atoms that repeats every 11.0 Å, and the atoms were relaxed in the fixed cell. Each of five unlike sites was calculated.", "An element's sites are numbered in the order in which the structure lists them.", "The values leave out spin–orbit coupling."], "structure": {"cell": {"a": 4.474, "c": 6.326}, "sites": [["Ti", "1a", 0, 0, 0], ["W", "1b", 0, 0, 0.5], ["W", "1c", 0.5, 0.5, 0], ["W", "1d", 0.5, 0.5, 0.5], ["W", "4i", 0, 0.5, 0.2507]], "relaxed_in": "r²SCAN", "starting_structure": "a calculated one from the Open Quantum Materials Database"}, "values": {"replaces": "Ti", "heat_of_solution_from_its_element_eV": -0.35, "chemical_potential_of_the_replaced_atom_for_that_heat_from_its_element_eV": -0.36, "heat_of_solution_at_saturation_eV": -0.01, "change_of_volume_Å3_per_solute_atom": 2.4}, "ground_state": {"method": "r²SCAN", "program": "dft", "energy_above_hull_meV_per_atom": 0, "magnetic_order": "none"}, "notes_on_the_results": {"notes": ["Its heat of solution on Ti is −0.35 eV, counted from bcc Ta (space group Im-3m), so dissolving it gives off heat. That is for the growth of the host that favours the solute most, with a chemical potential, counted from the element at 0 K, of −0.36 eV for Ti, in equilibrium with solid TiW₈ from OQMD. The heat would be −0.12 eV on W3, −0.08 eV on W4, −0.07 eV on W2 and −0.06 eV on W1, in the growth that favours each. At saturation the heat on Ti is −0.01 eV, with chemical potentials, counted from the elements at 0 K, of −0.34 eV for Ta and −0.36 eV for Ti, in equilibrium with solid TiW₈ from OQMD and solid TaW₅ from Alexandria. That heat depends on how stable solid TiW₈ and solid TaW₅ really are, for which only a predicted structure was used. With little or no cost even then, it may dissolve far beyond the dilute limit, or form a compound that isn't listed.", "With the Ta on Ti, relaxing moves the nearest atoms: 14 W by 0.01 Å outwards. The Ta stays on the site, and as nearest neighbours has 14 W at 2.75 to 3.18 Å. By the cell's stress and the host's bulk modulus, each atom of Ta would swell the crystal by 2.4 Å³, or 15% of a mean atom's volume. The Ta has next to no moment.", "On W3 the Ta would change the volume by +1.7 Å³, and has 14 W at 2.76 to 3.17 Å. On W4 it would change the volume by +1.8 Å³, and has 12 W at 2.76 to 3.17 Å and 2 Ti at 2.77 Å. On W2 it would change the volume by +2.0 Å³, and has 10 W at 2.77 to 3.16 Å and 4 Ti at 3.16 Å. On W1 it would change the volume by +1.7 Å³, and has 12 W at 2.76 to 3.17 Å and 2 Ti at 3.16 Å.", "No site between the atoms was calculated. Each cell was relaxed again after the Ta had been pushed 0.3 Å off its place, so that no symmetry could hold it. That gained no more than 0.02 eV. A lower form may still have been missed. Zero-point motion and the entropy of vibrations are left out."]}, "run_times": {"this_property": ["Choice of a supercell: 4 s on 16 vCPUs (AMD EPYC).", "r²SCAN single point (8 atoms, 1,536 k-points): 12 s on 4 vCPUs (Intel Xeon 6975P-C).", "r²SCAN single point, 2 runs (8 atoms, 1,536 k-points): 26 to 27 s each on 4 vCPUs (AMD EPYC).", "r²SCAN single point, 10 runs (64 atoms): from 37 s (3×3×3 k-mesh, spin-polarised) to 2.9 min (192 k-points) on 16 vCPUs, summing to 12 min.", "r²SCAN relaxation in a fixed cell, 15 runs (64 atoms, 3×3×3 k-mesh): from 22 s (4 steps) to 2.4 min (5 steps) on 16 vCPUs, summing to 17 min.", "Together these used 7.7 vCPU-hours.", "Its runs, timed or not, include those on the perfect crystal, but not any shared ones behind its elements' energies and its competing phases."]}}